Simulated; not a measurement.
{"formula": "Mg3CdTe4", "space_group": "P-43m", "property": "a dopant's or impurity's charge states, levels and formation energy", "of": {"defect": "interstitial Ni"}, "series": ["Guests between the atoms in Mg3CdTe4 (P-43m)", "Ni between the atoms in different crystals"], "results": {"r²SCAN+rVV10": {"method": {"name": "r²SCAN+rVV10 supercell at one k-point, searched from several starting structures in PBEsol, corrected for its size, and set against HSE06's band edges, with the energies of the states that are stable or nearly so from a larger supercell of 96 atoms", "program": "VASP 6.6.1 for the supercells and the alignment of the band edges, and our DFT code for the host's permittivities, gap in HSE06 and competing phases, with our own scripts for the search, the relaxations and the size correction", "known_error": "As it's run here, against 10 measured levels of interstitials (all in Si or Ge), this method was 0.08 eV off on average, or 7% of the gap (18% at worst), where guessing mid-gap is 27% off. Any that it didn't find in the gap (2) count as at its edge. That passed our mark. The tests of the method as it's run here weren't blind: the calculation, and our rules for which values count, were refined after results on those cases had been seen, though nothing was fitted to them. Formation energies were checked only for 8 interstitial 3d metals in Si, and were 0.43 eV (16%) from measured ones on average, and mostly too low.", "formation_energies": "They are VASP's, all lowered by 0.03 eV, which is our DFT code's difference from it on single points at a charge of +1, each with its own elements. That is because VASP's PAW files here are lighter."}, "values": {"host_band_gap_in_HSE06_eV": 2.75, "stable_charges": [2, 1, 0, -1], "transition_levels": [{"charges": "+2/+1", "above_valence_band_eV": 0.46, "below_conduction_band_eV": 2.29}, {"charges": "+1/0", "above_valence_band_eV": 1.55, "below_conduction_band_eV": 1.2}, {"charges": "0/-1", "above_valence_band_eV": 2.65, "below_conduction_band_eV": 0.1}], "formation_energy_with_fermi_level_at_valence_band_top_eV": {"+3": 0.56, "+2": -0.1, "+1": 0.36, "0": 1.91, "-1": 4.56, "-2": 7.45}, "formation_energy_with_fermi_level_in_mid_gap_eV": 1.73, "growth_for_these_energies": {"favours_the_defect": "most", "chemical_potentials_from_elements_at_0_K_eV": {"Ni": 0.0}, "in_equilibrium_with": ["elemental Ni"]}, "unpaired_electrons": {"+2": 2, "+1": 1, "0": 0, "-1": 1}, "capture_of_a_carrier": {"charge_before": 0, "captures": "hole", "zero_phonon_line_eV": 1.55, "relaxation_energy_eV": 0.4, "mean_phonon_energy_meV": null, "huang_rhys_factor": null, "classical_barrier_to_nonradiative_capture_eV": null, "emission_peak_if_radiative_eV": 1.15, "emission_width_at_300_K_eV": null}}, "bader_charges": {"method": "Bader's partition of r²SCAN+rVV10's density in our DFT code, on VASP's structures and spins, in units of e. They are usually much smaller than formal charges.", "by_the_cell's_charge": {"+2": {"guest": 0.43, "nearest_neighbours": [{"element": "Mg", "count": 1, "mean_charge": 1.61, "in_the_perfect_crystal": 1.6}, {"element": "Te", "count": 4, "mean_charge": -1.23, "in_the_perfect_crystal": -1.36}]}, "+1": {"guest": 0.22, "nearest_neighbours": [{"element": "Mg", "count": 1, "mean_charge": 1.61, "in_the_perfect_crystal": 1.6}, {"element": "Te", "count": 4, "mean_charge": -1.31, "in_the_perfect_crystal": -1.36}]}, "0": {"guest": -0.2, "nearest_neighbours": [{"element": "Mg", "count": 2, "mean_charge": 1.61, "in_the_perfect_crystal": 1.6}, {"element": "Cd", "count": 1, "mean_charge": 0.57, "in_the_perfect_crystal": 0.62}, {"element": "Te", "count": 3, "mean_charge": -1.27, "in_the_perfect_crystal": -1.36}]}, "−1": {"guest": -0.46, "nearest_neighbours": [{"element": "Mg", "count": 3, "mean_charge": 1.61, "in_the_perfect_crystal": 1.6}, {"element": "Cd", "count": 1, "mean_charge": 0.32, "in_the_perfect_crystal": 0.62}, {"element": "Te", "count": 3, "mean_charge": -1.24, "in_the_perfect_crystal": -1.36}]}}}, "second_code": {"method": "Our DFT code repeated the stable states in r²SCAN+rVV10 as single points on VASP's structures and spins, with its own PAW files and its own energies of the elements. It then searched each for a lower electronic state, with the spin free and the atoms held. The structures, the band edges, any change in a larger supercell and any hydrogen-like estimate are taken from the first calculation, so those aren't checked.", "levels_above_valence_band": {"(+2/+1)": {"VASP_eV": 0.46, "dft_eV": 0.48, "difference_as_percent_of_the_gap": 0.5}, "(+1/0)": {"VASP_eV": 1.55, "dft_eV": 1.6, "difference_as_percent_of_the_gap": 2.0}, "(0/−1)": {"VASP_eV": 2.65, "dft_eV": 2.66, "difference_as_percent_of_the_gap": 0.3}}, "formation_energy_from_the_elements_in_mid_gap": {"VASP_eV": 1.76, "dft_eV": 1.73, "difference_as_percent": -1.5}, "search_by_charge": {"+2": "It found no state more than 0.05 eV lower.", "+1": "It found no state more than 0.05 eV lower.", "0": "It found no state more than 0.05 eV lower.", "−1": "It found no state more than 0.05 eV lower."}}, "g0w0": {"method": "Our DFT code ran G₀W₀ from r²SCAN, without spin–orbit coupling, on the host's own cell, with a k-mesh of 3×3×3, and on the defect's closed shells, with the supercell's 48 sites and one k-point. A closed shell's quasiparticle gives the level with the atoms held, and our own code corrects that for the cell's size, taking its charge as a point. VASP's energy of the relaxation that follows is added where an electron leaves, and subtracted where one arrives. A level that takes several electrons at once is the mean of its steps. These levels weren't converged in the cell's size or checked against measurements, and a d or f level can depend strongly on the functional from which G₀W₀ starts.", "host's_gap_eV": 3.29, "levels": {"(+1/0)": {"r²SCAN+rVV10's_level_as_percent_of_HSE06's_gap": 56, "G₀W₀'s_level_above_its_valence_band_eV": 2.17, "as_percent_of_its_gap": 66, "steps": [{"from_charge": 0, "to_charge": 1, "G₀W₀'s_level_with_the_atoms_held_eV": 1.79, "r²SCAN+rVV10's_relaxation_energy_eV": 0.4, "change_in_a_larger_supercell_eV": -0.02}]}}}}, "HSE06": {"method": {"name": "HSE06 supercell at one k-point, with the atoms relaxed from where r²SCAN+rVV10 left them after a search in PBEsol, and also from where the other hybrid did, and corrected for its size, with r²SCAN+rVV10's changes of energy in a larger supercell of 96 atoms", "program": "Our DFT code, after the semilocal runs in VASP 6.6.1, with our own scripts for the search, the relaxations and the size correction", "known_error": "As it's run here, against 9 measured levels of interstitials (all in Si or Ge), this method was 0.13 eV off on average, or 12% of the gap (28% at worst), where guessing mid-gap is 26% off. Any that it didn't find in the gap (2) count as at its edge. That missed our pass mark, since it lacked over a fifth of the levels. It gave no value for 1 more. The tests of the method as it's run here weren't blind: the calculation, and our rules for which values count, were refined after results on those cases had been seen, though nothing was fitted to them."}, "values": {"host_band_gap_eV": 2.75, "stable_charges": [2, 1, 0, -1], "transition_levels": [{"charges": "+2/+1", "above_valence_band_eV": 0.18, "below_conduction_band_eV": 2.57}, {"charges": "+1/0", "above_valence_band_eV": 2.13, "below_conduction_band_eV": 0.62}, {"charges": "0/-1", "above_valence_band_eV": 2.65, "below_conduction_band_eV": 0.1}], "capture_of_a_carrier": {"charge_before": 0, "captures": "hole", "zero_phonon_line_eV": 2.13, "relaxation_energy_eV": 0.5, "mean_phonon_energy_meV": null, "huang_rhys_factor": null, "classical_barrier_to_nonradiative_capture_eV": null, "emission_peak_if_radiative_eV": 1.63, "emission_width_at_300_K_eV": null}}}, "DD-RSH-CAM": {"method": {"name": "DD-RSH-CAM supercell at one k-point, with the atoms relaxed from where r²SCAN+rVV10 left them after a search in PBEsol, and also from where the other hybrid did, and corrected for its size, with r²SCAN+rVV10's changes of energy in a larger supercell of 96 atoms", "program": "Our DFT code, after the semilocal runs in VASP 6.6.1, with our own scripts for the search, the relaxations and the size correction", "known_error": "As it's run here, against 9 measured levels of interstitials (all in Si or Ge), this method was 0.23 eV off on average, or 20% of the gap (54% at worst), and mostly too high, where guessing mid-gap is 26% off. Any that it didn't find in the gap (2) count as at its edge. That missed our pass mark, since it lacked over a fifth of the levels. It gave no value for 1 more. The tests of the method as it's run here weren't blind: the calculation, and our rules for which values count, were refined after results on those cases had been seen, though nothing was fitted to them."}, "values": {"host_band_gap_eV": 3.35, "stable_charges": null, "transition_levels": [{"charges": "+2/+1", "above_valence_band_eV": 1.48, "below_conduction_band_eV": 1.87}, {"charges": "+1/-1", "above_valence_band_eV": null, "below_conduction_band_eV": null}], "capture_of_a_carrier": {"charge_before": 2, "captures": "electron", "zero_phonon_line_eV": 1.87, "relaxation_energy_eV": 0.29, "mean_phonon_energy_meV": 23, "huang_rhys_factor": 12.6, "classical_barrier_to_nonradiative_capture_eV": 2.18, "emission_peak_if_radiative_eV": 1.58, "emission_width_at_300_K_eV": 0.3}}}}, "agreement": "The functionals r²SCAN+rVV10 and HSE06 agree that this defect can turn positive (a donor level) or negative (an acceptor level), and that it is stable at a charge of +2, +1, 0 and −1. A level counts here however deep it is, and needn't dope the crystal. The defect has no settled list of charges in DD-RSH-CAM. Of the levels that can be compared, (+2/+1) differs most: r²SCAN+rVV10, HSE06 and DD-RSH-CAM put it 17%, 7% and 44% of the way up their gaps, and differ by 37% of the gap. Levels that aren't settled in DD-RSH-CAM are left out of this comparison, and may differ more. These results aren't independent: the hybrids start from r²SCAN+rVV10's structures and spins, or from each other's, and try no other charge, and r²SCAN+rVV10 takes HSE06's band edges.", "formation_energy_from_the_elements_in_mid_gap": {"about": "The guest comes from its element at 0 K, and any atom that it replaces returns to its own, so no compound limits their chemical potentials. The Fermi level is in the middle of HSE06's gap, and each method has its own lowest charge there. The elements have r²SCAN's structures and magnetic orders in each method, but for weak moments and moves worth under 0.05 eV, and any change that r²SCAN found in a larger supercell is added in each. Unless it's noted otherwise, the r²SCAN and rev-vdW-DF2 values are VASP's, shifted by our DFT code's difference from it on single points in r²SCAN. The HSE06 value comes from the same code and supercells as its levels, with no dispersion forces. The rev-vdW-DF2 value comes from single points in VASP on r²SCAN's structures and spins, at each charge within 0.5 eV of the lowest in r²SCAN. HSE06's and rev-vdW-DF2's formation energies haven't been checked against measurements. The charge in mid-gap is +1 in r²SCAN+rVV10, +1 in HSE06, 0 in rev-vdW-DF2. HSE06's value rests on elemental Ni, and a hybrid is poorly suited to a magnetic metal.", "r²SCAN+rVV10": {"program": "VASP, shifted towards our DFT code", "charge": 1, "energy_eV": 1.73}, "HSE06": {"program": "our DFT code", "charge": 1, "energy_eV": 0.78, "by_charge_with_fermi_level_at_valence_band_top_eV": {"+2": -0.78, "+1": -0.59, "0": 1.53, "−1": 4.19}}, "rev-vdW-DF2": {"program": "VASP, shifted towards our DFT code", "charge": 0, "energy_eV": 1.69}, "agreement": {"on_the_sign": "they agree", "spread_eV": 0.95, "spread_as_percent_of_the_mean_size": 68}}, "explaining_quantities": {"about": "These are for the first supercell, and the charges that came out stable, except those whose energy is only an estimate. Each functional relaxes from the last one's structure, and stops once it's predicted to gain under 8 meV more (16 in r²SCAN, after its first step), so distances may be a few hundredths of an Å off its own minimum, or still the last one's. One k-point can split bonds that should be equal, by as much as 6% for a soft centre in a narrow gap, and so a splitting of that size doesn't show a real distortion. A guest's move off its site may be false too. Orbitals are Kohn–Sham ones at the supercell's one k-point, which misses the band edges, and count from that functional's own valence-band top with no correction for the cell's charge, so they aren't transition levels. The nearest atoms needn't all be bonded.", "host_band_edges_on_r²SCAN+rVV10's_structure_with_the_mean_potentials_aligned": {"r²SCAN+rVV10": {"valence_band_top_eV": 0.0, "conduction_band_bottom_eV": 2.4}, "HSE06": {"valence_band_top_eV": -0.29, "conduction_band_bottom_eV": 2.46}}, "host_static_permittivity_in_r²SCAN_principal_values": [7.9, 7.9, 7.9], "r²SCAN+rVV10": {"moments_and_shares": "within VASP's atomic spheres", "by_charge": {"+2": {"nearest_atoms_Å": {"Te": [2.65, 2.66, 2.67, 2.67], "Mg": [3.18]}, "largest_move_of_a_host_atom_Å": 0.19, "the_cell's_moment_μB": 2, "moment_on_the_guest_μB": 1.31, "highest_filled_orbital": {"eV": -0.3, "percent_on_the_guest": 25}, "lowest_empty_orbital": {"eV": 0.52, "percent_on_the_guest": 77}}, "+1": {"nearest_atoms_Å": {"Te": [2.69, 2.69, 2.72, 2.73], "Mg": [3.16, 3.29, 3.29, 3.3, 3.33, 3.34]}, "largest_move_of_a_host_atom_Å": 0.1, "the_cell's_moment_μB": 1, "moment_on_the_guest_μB": 0.89, "highest_filled_orbital": {"eV": 0.71, "percent_on_the_guest": 90}, "lowest_empty_orbital": {"eV": 1.5, "percent_on_the_guest": 90}}, "0": {"no_atom_moved_in_this_functional": true, "nearest_atoms_Å": {"Te": [2.57, 2.58, 2.59], "Cd": [2.69], "Mg": [2.77, 2.79]}, "largest_move_of_a_host_atom_Å": 0.15, "the_cell's_moment_μB": 0, "highest_filled_orbital": {"eV": 1.34, "percent_on_the_guest": 89}, "lowest_empty_orbital": {"eV": 3.15, "percent_on_the_guest": 5}}, "-1": {"nearest_atoms_Å": {"Cd": [2.57], "Te": [2.62, 2.62, 2.63], "Mg": [2.66, 2.67, 2.68]}, "largest_move_of_a_host_atom_Å": 1.67, "the_cell's_moment_μB": 1, "moment_on_the_guest_μB": 0.38, "highest_filled_orbital": {"eV": 1.81, "percent_on_the_guest": 34}, "lowest_empty_orbital": {"eV": 2.37, "percent_on_the_guest": 56}}}}, "HSE06": {"moments_and_shares": "Hirshfeld's and Voronoi's, in our DFT code", "by_charge": {"+2": {"nearest_atoms_Å": {"Te": [2.67, 2.67, 2.68, 2.68], "Mg": [3.22]}, "largest_move_of_a_host_atom_Å": 0.22, "the_cell's_moment_μB": 2, "moment_on_the_guest_μB": 1.54, "highest_filled_orbital": {"eV": -0.35, "percent_on_the_guest": 1}, "lowest_empty_orbital": {"eV": 1.39, "percent_on_the_guest": 69}}, "+1": {"nearest_atoms_Å": {"Te": [2.71, 2.72, 2.74, 2.75], "Mg": [3.18, 3.29, 3.29, 3.3, 3.32, 3.33]}, "largest_move_of_a_host_atom_Å": 0.1, "the_cell's_moment_μB": 1, "moment_on_the_guest_μB": 0.95, "highest_filled_orbital": {"eV": 0.06, "percent_on_the_guest": 45}, "lowest_empty_orbital": {"eV": 3.11, "percent_on_the_guest": 15}}, "0": {"nearest_atoms_Å": {"Te": [2.59, 2.6, 2.6], "Cd": [2.68], "Mg": [2.78, 2.79]}, "largest_move_of_a_host_atom_Å": 0.12, "the_cell's_moment_μB": 0, "highest_filled_orbital": {"eV": 1.07, "percent_on_the_guest": 63}, "lowest_empty_orbital": {"eV": 3.62, "percent_on_the_guest": 2}}, "-1": {"nearest_atoms_Å": {"Cd": [2.59], "Te": [2.65, 2.65, 2.66], "Mg": [2.67, 2.67, 2.69]}, "largest_move_of_a_host_atom_Å": 1.71, "the_cell's_moment_μB": 1, "moment_on_the_guest_μB": 0.78, "highest_filled_orbital": {"eV": 1.82, "percent_on_the_guest": 15}, "lowest_empty_orbital": {"eV": 3.42, "percent_on_the_guest": 9}}}}, "DD-RSH-CAM": {"moments_and_shares": "Hirshfeld's and Voronoi's, in our DFT code", "by_charge": {"+2": {"is_settled": false, "nearest_atoms_Å": {"Te": [2.72, 2.72, 2.74, 2.74], "Mg": [3.27, 3.36, 3.36, 3.39, 3.39]}, "largest_move_of_a_host_atom_Å": 0.24, "the_cell's_moment_μB": 2, "moment_on_the_guest_μB": 1.89, "highest_filled_orbital": {"eV": -0.38, "percent_on_the_guest": 0}, "lowest_empty_orbital": {"eV": 3.37, "percent_on_the_guest": 20}}, "+1": {"is_settled": false, "nearest_atoms_Å": {"Te": [2.73, 2.73, 2.76, 2.77], "Mg": [3.19, 3.29, 3.29, 3.3, 3.32, 3.33]}, "largest_move_of_a_host_atom_Å": 0.1, "the_cell's_moment_μB": 1, "moment_on_the_guest_μB": 1.0, "highest_filled_orbital": {"eV": -0.27, "percent_on_the_guest": 8}, "lowest_empty_orbital": {"eV": 3.78, "percent_on_the_guest": 15}}, "-1": {"is_settled": false, "nearest_atoms_Å": {"Cd": [2.65], "Mg": [2.67, 2.68, 2.7], "Te": [2.7, 2.71, 2.71]}, "largest_move_of_a_host_atom_Å": 1.67, "the_cell's_moment_μB": 1, "moment_on_the_guest_μB": 1.01, "highest_filled_orbital": {"eV": 1.87, "percent_on_the_guest": 15}, "lowest_empty_orbital": {"eV": 4.06, "percent_on_the_guest": 10}}}}}, "structure": {"host": {"relaxed_in": "r²SCAN+rVV10", "relaxed_by": "our DFT code", "cell": {"a": 6.458}, "sites": [["Mg", "3c", 0, 0.5, 0.5], ["Cd", "1a", 0, 0, 0], ["Te", "4e", 0.2529, 0.2529, 0.2529]], "starting_structure": "an ordered model of a disordered alloy, made by putting other elements into a structure from the Materials Project or the Crystallography Open Database and relaxing it with the learned potential PET-OMat"}, "defect_in_r²SCAN+rVV10": {"supercell_vectors_Å": [[6.458, -6.458, 6.458], [6.458, -6.458, -6.458], [6.458, 12.917, 0.0]], "the_16_nearest_atoms_from_the_guest_by_charge_Å": {"+2": [["Te", 1.61, -1.56, 1.41], ["Te", -1.59, 1.58, 1.43], ["Te", -1.52, -1.5, -1.6], ["Te", 1.53, 1.5, -1.6], ["Mg", 0.01, 0.0, 3.18], ["Mg", 0.01, -3.34, -0.12], ["Mg", 0.0, 3.35, -0.12], ["Mg", -3.39, 0.0, -0.11], ["Mg", 3.41, 0.01, -0.12], ["Mg", 0.01, 0.0, -3.43], ["Te", -1.6, -1.6, 4.73], ["Te", 1.62, 1.61, 4.74], ["Te", -1.59, -4.87, 1.51], ["Te", 1.61, 4.87, 1.51], ["Te", -4.89, -1.62, 1.52], ["Te", 4.92, 1.62, 1.52]], "+1": [["Te", 1.6, -1.58, 1.48], ["Te", -1.59, 1.58, 1.48], ["Te", -1.57, -1.56, -1.59], ["Te", 1.58, 1.56, -1.58], ["Mg", 0.01, 0.0, 3.16], ["Mg", 0.01, -3.29, -0.06], ["Mg", 0.0, 0.0, -3.29], ["Mg", 0.0, 3.3, -0.06], ["Mg", -3.33, 0.0, -0.06], ["Mg", 3.34, 0.0, -0.06], ["Te", -1.59, -1.59, 4.78], ["Te", 1.6, 1.59, 4.78], ["Te", -1.59, -4.86, 1.55], ["Te", 1.6, 4.87, 1.55], ["Te", -4.88, -1.61, 1.56], ["Te", 4.9, 1.61, 1.56]], "0": [["Te", -2.22, 0.92, 0.93], ["Te", 0.8, 0.97, -2.24], ["Te", 0.81, -2.25, 0.99], ["Cd", 2.56, -0.58, -0.57], ["Mg", -0.64, 2.64, -0.57], ["Mg", -0.64, -0.58, 2.65], ["Te", -2.33, -2.3, -2.29], ["Mg", -0.71, -3.87, -0.67], ["Mg", -0.74, -0.67, -3.88], ["Cd", -3.96, -0.66, -0.67], ["Mg", 2.52, 2.58, 2.59], ["Te", 4.22, 1.03, 1.04], ["Te", 0.92, 4.25, 1.05], ["Te", 0.92, 1.04, 4.27], ["Te", 4.16, -2.23, -2.22], ["Mg", 2.53, 2.6, -3.77]], "-1": [["Cd", 1.48, -1.48, -1.49], ["Te", 0.69, 2.42, -0.72], ["Te", 0.7, -0.7, 2.42], ["Te", -2.42, -0.71, -0.71], ["Mg", -0.68, -2.48, 0.68], ["Mg", 2.47, 0.71, 0.71], ["Mg", -0.72, 0.71, -2.48], ["Mg", -0.95, 0.96, 3.95], ["Mg", -3.99, 0.95, 0.9], ["Mg", -0.96, 4.0, 0.9], ["Te", 4.23, -0.8, -0.81], ["Te", 0.81, -0.8, -4.24], ["Te", 0.83, -4.24, -0.83], ["Te", -2.62, 2.63, 2.57], ["Cd", 2.44, 3.92, -2.42], ["Cd", 2.42, -2.42, 3.95]]}}}, "notes": {"on all the methods": ["Charges from +4 to −2 were calculated, in a supercell of 48 atoms whose images lie 11.2 Å apart. There, at one mean-value k-point, away from Γ, VASP relaxed 179 defect structures with PBEsol, and then, with r²SCAN+rVV10, the best at each charge that the defect held. A relaxation stops, often at its first step in the second functional, once it is predicted to gain under 4 meV more in the first or 8 meV in the second (16 after its first step), and that gain is counted. One that runs out of steps may have up to 50 meV left. The size correction (after Kumagai and Oba) uses a static permittivity of 7.9. Of the structures in PBEsol, 112 began from random places, at charges of +2, +1, 0, −1 and −2, and four of these came to no usable end. An earlier best structure at each such charge was also relaxed further in PBEsol, towards a tolerance of 0.2 meV. Where PBEsol left other forms near the best there, the lowest few were relaxed in r²SCAN+rVV10 too. Last, ten in PBEsol began from the best structure of a nearby charge. That stage, with its finds carried to nearby charges, lowered the first supercell's own state by 0.19 eV at −2. Since the first supercell's size can decide between close structures, one more of them, at a charge of −1, was relaxed in r²SCAN+rVV10 in a larger one too. No clearly lower state came of that.", "Only its likeliest places and some random ones were calculated, so a lower one may have been missed.", "A guest that takes a host atom's site, and leaves that atom between the others, can count as this defect too, but the search often misses such forms. The values aren't compared with those of the two as separate defects, which may cost less.", "Only the nearest neighbours are listed, so longer bonds may be left out.", "Every value leaves out spin–orbit coupling, which in r²SCAN+rVV10 narrows the host's gap by 0.26 eV (11%).", "The host was relaxed with its symmetry kept. On a coarser k-mesh that both codes took, VASP's gap with the supercell's PAW files differs from our DFT code's in HSE06 by −0.081 eV (−3.0%), and in DD-RSH-CAM by −0.085 eV (−2.5%). The conduction-band bottom is set by our DFT code's gap, so depths below it from VASP's cells would change by as much against VASP's own.", "DD-RSH-CAM's share of exact exchange comes from the electronic permittivity in r²SCAN, and wasn't made self-consistent. Fitted to the screening in the random-phase approximation on r²SCAN's bands, its inverse range is 1.11 Å⁻¹.", "The search can still miss a lower structure. In 91 settled defects of a random sample, twelve further random starting structures at each charge that they held lowered the least energy at some Fermi level by over 0.1 eV in 11, in r²SCAN's first supercell. The median of those falls was 0.4 eV (17% of the gap), and the largest 1.9 eV. Counting unstable charges too, 27 of 424 states fell by over 0.1 eV. This record's search had one more round than was tested there, and how often that still misses a structure wasn't measured.", "At a charge of −2, the search's last stage replaced its earlier state, for a gain of under 0.5 eV. That earlier state could still be the lower in a larger supercell or a hybrid.", "To scale any error here, 0.1 eV is 3.6% of this crystal's gap in HSE06. The tests and other runs of ours that the methods' notes cite mostly used earlier builds of the programs."], "on r²SCAN+rVV10": ["Aligned by the mean electrostatic potential, HSE06's valence-band top lies 0.29 eV below r²SCAN+rVV10's, and its conduction-band bottom 0.06 eV above r²SCAN+rVV10's, whose gap is 2.40 eV with the supercell's settings. Unless it is said below, a deep level stays put while those edges move, so its depth changes by that edge's shift.", "With r²SCAN+rVV10, VASP also relaxed the states that are stable or nearly so in a larger supercell, of 96 atoms whose images lie 15.8 Å apart, and corrected them likewise. That changed their energies by +0.02 eV at +2, +0.02 eV at +1, 0.00 eV at 0, −0.07 eV at −1 and +0.02 eV at −2. The results include those changes, while the structures and the relaxation that follows a capture are the first cell's. Any other charge takes the change of the nearest one that was repeated. Counting from the valence-band top, the first cell alone gave (+2/+1) at 0.46 eV; (+1/0) at 1.56 eV; (0/−1) at 2.73 eV.", "At a charge of +2, with two unpaired electrons and 78% of the atoms' spin on one Ni, it has 4 Te at 2.66 Å and 1 Mg at 3.18 Å. At a charge of +1, with one unpaired electron and 93% of the atoms' spin on one Ni, it has 4 Te at 2.69 to 2.73 Å and 1 Mg at 3.16 Å. At a charge of 0, it has 3 Te at 2.58 Å, 1 Cd at 2.69 Å and 2 Mg at 2.78 Å. At a charge of −1, with one unpaired electron and 61% of the atoms' spin on one Ni, it has 1 Cd at 2.57 Å, 3 Te at 2.62 Å and 3 Mg at 2.67 Å, and one Cd atom has moved 1.7 Å towards it.", "At a charge of 0 the defect can capture a hole from the valence-band top, which frees 1.55 eV. The atoms then rearrange, by 28.7 amu^½ Å in mass-weighted distance, and give 0.40 eV to phonons, so the emission peaks at 1.15 eV. Of that relaxation, 0.13 eV is the correction for the cell's size, mostly for the ions' polarisation beyond it. The motion and its forces are only those within the cell. An atom moves by 1.5 Å or more, even to the nearest copy of the final structure. Any error in HSE06's gap passes into these energies. So this capture's relaxation may include a step from one well to another, which one pair of parabolas doesn't describe, and no phonon energy, Huang–Rhys factor, barrier or width is given. This isn't the light of a transition within Ni's own d or f shells, which wasn't calculated. In our tests of an earlier version of this method in GaN, emission peaks were 0.15 to 0.9 eV too low, or 4 to 26% of its gap.", "Where Ni has a partly filled d or f shell, its levels are less sure, since r²SCAN misplaces such a shell.", "With the Fermi level at the valence-band top, the formation energy is 1.75 eV at a charge of +4. By these runs that charge is never stable, and in a larger cell the defect may not keep it.", "With the Fermi level less than 0.05 eV above the valence-band top its energy is below zero, so it would form until it had pushed the Fermi level back.", "The size correction reaches 1.8 eV in the first supercell, so the energy at a charge of +3 is less sure. The level (0/−1) lies so near the conduction-band bottom that the charge −1 may not be stable. HSE06 often makes so wide a gap too narrow, by a few tenths of an eV or, in the widest, by over 2 eV, so levels may lie further from one edge or both than is given, and one just inside the true gap may be missed. The edges' error also passes into the formation energies of charged states, and of those with a shallow or localised carrier.", "The chemical potentials rest on energies at 0 K in r²SCAN+rVV10, by our DFT code, of the elements, the host and any competing phases, each relaxed within its symmetry and searched for lower magnetic states in small cells. Those phases were picked from lists of known and predicted crystals by earlier calculations and learned potentials' estimates, so one may have been missed. Unmeasured cells that seem to be only the host with a little of the guest weren't counted."], "on HSE06": ["Our DFT code then relaxed the perfect cell and eight of the defect's structures in HSE06, on the same lattice but without dispersion forces. The perfect cell's atoms hardly moved. The valence-band top and the gap of 2.75 eV are HSE06's by our DFT code for the crystal's own cell, whose atoms were relaxed likewise, but on a k-mesh and with its symmetry kept. That hardly changed the gap.", "At each structure's end our DFT code searched for a lower electronic state, with the net spin free. The atoms were held in that search, so it can miss a state that is lower only once they have moved. For the states that count it found none more than 0.03 eV lower.", "At a charge of 0 the defect was also relaxed from the structure and spin that it has in DD-RSH-CAM, which gave no clearly lower state that it holds tightly.", "With r²SCAN+rVV10, VASP also relaxed the states that are stable or nearly so in a larger supercell, of 96 atoms whose images lie 15.8 Å apart, and corrected them likewise. That changed their energies by +0.02 eV at +2, +0.02 eV at +1, 0.00 eV at 0, −0.07 eV at −1 and +0.02 eV at −2. HSE06 wasn't run in that cell, and its energies at those charges are given the same changes. Any other charge takes the change of the nearest one that was repeated.", "As the Fermi level rises through the gap, the defect's charge goes from +2 to +1, then 0, then −1. (+2/+1) lies 0.18 eV above the valence-band top and 2.57 eV below the conduction-band bottom. (+1/0) lies 2.13 eV above the valence-band top and 0.62 eV below the conduction-band bottom. (0/−1) lies 2.65 eV above the valence-band top and 0.10 eV below the conduction-band bottom.", "Counting from the valence-band top, the study from r²SCAN+rVV10's energies, in the same gap, has (+2/+1) at 0.46 eV; (+1/0) at 1.55 eV; (0/−1) at 2.65 eV.", "At a charge of +2, with two unpaired electrons and 77% of the atoms' spin on one Ni, it has 4 Te at 2.68 Å and 1 Mg at 3.22 Å. At a charge of +1, with one unpaired electron and 95% of the atoms' spin on one Ni, it has 4 Te at 2.71 to 2.75 Å and 4 Mg at 3.18 to 3.30 Å. At a charge of 0, it has 3 Te at 2.60 Å, 1 Cd at 2.68 Å and 2 Mg at 2.78 Å. At a charge of −1, with one unpaired electron and 78% of the atoms' spin on one Ni, it has 1 Cd at 2.59 Å, 3 Te at 2.65 Å and 3 Mg at 2.68 Å, and one Cd atom has moved 1.7 Å towards it.", "In HSE06 some of the charge is in a band at a charge of +4, so that state is left out.", "The defect's own relaxation in HSE06 gained 0.02 eV at +3, 0.01 eV at +2, 0.02 eV at +1, 0.01 eV at 0, 0.05 eV at −1 and 0.01 eV at −2.", "At a charge of 0 the defect can capture a hole from the valence-band top, which frees 2.13 eV. The atoms then rearrange, by 28.7 amu^½ Å in mass-weighted distance, and give 0.50 eV to phonons, so the emission peaks at 1.63 eV. Of that relaxation, 0.13 eV is the correction for the cell's size, mostly for the ions' polarisation beyond it. The motion and its forces are only those within the cell. An atom moves by 1.5 Å or more, even to the nearest copy of the final structure. Any error in HSE06's gap passes into these energies. So this capture's relaxation may include a step from one well to another, which one pair of parabolas doesn't describe, and no phonon energy, Huang–Rhys factor, barrier or width is given. This isn't the light of a transition within Ni's own d or f shells, which wasn't calculated. This hybrid's light, as it's calculated here, wasn't checked against measurement.", "Where Ni has a partly filled d or f shell, its levels are less sure, since its starting structures and spins come from semilocal functionals, and a hybrid too can misplace such a shell. That near the valence-band top, and at so high a charge, (+2/+1) may not lie in the gap at all, given the error of the correction for the cell's size.", "The level (0/−1) lies so near the conduction-band bottom that the charge −1 may not be stable. HSE06 often makes so wide a gap too narrow, by a few tenths of an eV or, in the widest, by over 2 eV, so levels may lie further from one edge or both than is given, and one just inside the true gap may be missed."], "on DD-RSH-CAM": ["Our DFT code then relaxed the perfect cell and nine of the defect's structures in DD-RSH-CAM, on the same lattice but without dispersion forces. The perfect cell's atoms moved by up to 0.01 Å, which gained 0.00 eV, and the defect's structures were given the same moves beforehand. The valence-band top and the gap of 3.36 eV are DD-RSH-CAM's by our DFT code for the crystal's own cell, whose atoms were relaxed likewise, but on a k-mesh and with its symmetry kept. That narrowed the gap by 0.01 eV. DD-RSH-CAM's share of exact exchange falls from 100% at short range to 18% at long range, which is the inverse of the crystal's electronic permittivity, and is half way between at 0.4 Å.", "At each structure's end our DFT code searched for a lower electronic state, with the net spin free. The atoms were held in that search, so it can miss a state that is lower only once they have moved. At a charge of 0 the state that counts is that search's, with opposed moments and no net spin, and lies 0.90 eV below the state with no net spin from which the search began, which is part of its gain on relaxing. At a charge of −2 the state that counts is that search's, with opposed moments and no net spin, and lies 0.84 eV below the state with no net spin from which the search began, which is part of its gain on relaxing.", "At a charge of 0 the defect was also relaxed from the structure and spin that it has in HSE06, which gave no clearly lower state that it holds tightly. At a charge of −2 the defect was also relaxed from the structure and spin that it has in HSE06, which gave no clearly lower state that it holds tightly.", "With r²SCAN+rVV10, VASP also relaxed the states that are stable or nearly so in a larger supercell, of 96 atoms whose images lie 15.8 Å apart, and corrected them likewise. That changed their energies by +0.02 eV at +2, +0.02 eV at +1, 0.00 eV at 0, −0.07 eV at −1 and +0.02 eV at −2. DD-RSH-CAM wasn't run in that cell, and its energies at those charges are given the same changes. Any other charge takes the change of the nearest one that was repeated.", "As the Fermi level rises through the gap, the defect's charge seems to go from +2 to +1, then −1. (+2/+1) lies 1.48 eV above the valence-band top and 1.87 eV below the conduction-band bottom. (+1/−1) isn't settled: at a charge of 0, a further electron may well be held like the one before it, but this method can't show by how much. Whatever that state's energy, the charges +1 and −1 cross 2.95 eV above the valence-band top and 0.40 eV below the conduction-band bottom, so the donor level is at least that deep. The charge of −1 may not be stable at all, since the state at a charge of 0 may lie lower.", "Counting from the valence-band top, the study from r²SCAN+rVV10's energies, in HSE06's gap of 2.8 eV, has (+2/+1) at 0.46 eV; (+1/0) at 1.55 eV; (0/−1) at 2.65 eV. That puts (+2/+1) 2.29 eV, (+1/0) 1.20 eV and (0/−1) 0.10 eV below HSE06's conduction-band bottom.", "At a charge of +2, with two unpaired electrons and 95% of the atoms' spin on one Ni, it has 4 Te at 2.73 Å and 1 Mg at 3.27 Å. At a charge of +1, with one unpaired electron and 99% of the atoms' spin on one Ni, it has 4 Te at 2.73 to 2.77 Å and 6 Mg at 3.19 to 3.33 Å. At a charge of −1, with one unpaired electron and 95% of the atoms' spin on one Ni, it has 1 Cd at 2.65 Å, 3 Mg at 2.68 Å and 3 Te at 2.71 Å, and one Cd atom has moved 1.7 Å towards it.", "At a charge of 0 it can rearrange, but the best such structure that was found misses being stable by 0.49 eV where it comes nearest: it has 1 Cd at 2.70 Å, 3 Te at 2.73 Å and 2 Mg at 2.75 Å.", "In DD-RSH-CAM some of the charge is in a band at a charge of +4 and +3, so those are left out.", "The defect's own relaxation in DD-RSH-CAM gained 0.09 eV at +2, 0.04 eV at +1, 0.91 eV at 0, 0.15 eV at −1 and 0.87 eV at −2.", "At a charge of +2 the defect can capture an electron from the conduction-band bottom, which frees 1.87 eV. The atoms then move, by 3.1 amu^½ Å in mass-weighted distance, and give 0.29 eV to phonons, so the emission peaks at 1.58 eV. Of that relaxation, 0.08 eV is the correction for the cell's size, mostly for the ions' polarisation beyond it. The motion and its forces are only those within the cell. By the forces that set off that motion, the phonons' mean energy is 23 meV, and so the Huang–Rhys factor is 13. That makes the band 0.19 eV wide at half its height in the cold, and 0.30 eV at 300 K. The two states' parabolas cross 2.2 eV up, which is the classical barrier to capture without light. Any error in DD-RSH-CAM's gap passes into these energies. Stiff modes rule the phonons' mean energy, so the Huang–Rhys factor is a lower bound. This isn't the light of a transition within Ni's own d or f shells, which wasn't calculated. This hybrid's light, as it's calculated here, wasn't checked against measurement.", "Where Ni has a partly filled d or f shell, its levels are less sure, since its starting structures and spins come from semilocal functionals, and a hybrid too can misplace such a shell.", "These further numbers aren't settled. By DD-RSH-CAM's own states, at +4, +3, +2, +1, 0, −1 and −2, (+1/0) lies 0.09 eV inside the conduction band."]}, "run_times": ["HSE06 single point, with a search for lower states, in our DFT code (48 atoms): 19 s on one H200.", "HSE06 relaxation, with a search for lower states, in our DFT code (48 atoms): 11 s on one H200.", "HSE06 band edges of the host in our DFT code, 2 runs (8 atoms): 7 to 15 s each on 16 vCPUs (AMD EPYC).", "HSE06 relaxation of the host's own cell in our DFT code (8 atoms): 12 s on 8 vCPUs (Intel Xeon).", "HSE06 relaxation, with a search for lower states, in our DFT code, 9 runs (49 atoms): 508 to 3,423 s each on 8 vCPUs (AMD EPYC, Intel Xeon).", "DD-RSH-CAM single point, with a search for lower states, in our DFT code (48 atoms): 22 s on one H200.", "DD-RSH-CAM relaxation, with a search for lower states, in our DFT code (48 atoms): 21 s on one H200.", "DD-RSH-CAM band edges of the host in our DFT code, 2 runs (8 atoms): 10 to 39 s each on 16 vCPUs (AMD EPYC, Intel Xeon).", "DD-RSH-CAM relaxation of the host's own cell in our DFT code (8 atoms): 51 s on 8 vCPUs (Intel Xeon).", "DD-RSH-CAM relaxation, with a search for lower states, in our DFT code, 10 runs (48 to 49 atoms): 432 to 23,946 s each on 8 vCPUs (AMD EPYC, Intel Xeon).", "HSE06 single point, with a search for lower states, in our DFT code (49 atoms): 1,063 s on 8 vCPUs (AMD EPYC).", "DD-RSH-CAM single point, with a search for lower states, in our DFT code (49 atoms): 8,736 s on 8 vCPUs (AMD EPYC).", "HSE06 single point of a reference in our DFT code (1 atoms): 94 s on 8 vCPUs (AMD EPYC).", "r²SCAN+rVV10 single point, with a search for lower states, in our DFT code, 5 runs (48 to 49 atoms): 52 to 780 s each on 8 vCPUs (AMD EPYC, Intel Xeon).", "r²SCAN+rVV10 single point of a reference in our DFT code (1 atoms): 5 s on 8 vCPUs (AMD EPYC).", "G₀W₀ of the host in our DFT code (8 atoms): 10 s on 16 vCPUs (AMD EPYC).", "G₀W₀ of a doped supercell in our DFT code (49 atoms): 264 s on 16 vCPUs (AMD EPYC)."]}